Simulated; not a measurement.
{"material": "amorphous Si₆₄H₂₄C₁₂ at 2.079 g/cm³", "family": "covalent amorphous films", "design": {"base": "Si", "second": "H", "second_percent": 24, "third": "C", "third_percent": 12, "fourth": null, "fourth_percent": 0, "packing": 92}, "nominal_atomic_percent": {"C": 12.0, "H": 24.0, "Si": 64.0}, "method": "Learned potentials (NEPs) cooled 6 melts of about 117 atoms (starting temperature 2800 to 3100 K) at 6.3 to 100 K/ps, at the design's density. Of several coolings of each, the amorphous one of lowest energy was annealed by the learned potential PET-MAD. The amorphous ones were 6 from NEP89. r²SCAN+rVV10 then relaxed each glass's atoms at 0 K. Springs hindered gas molecules from forming while it was hot, and where there is Si they also hinder any O from bonding to C or H. The density is an input. So fast a quench leaves far more dangling bonds than a real film has, and the composition may really crystallise or unmix. VASP then calculated the cells in r²SCAN+rVV10 at one k-point, without spin. A cell counts as relaxed if no force is over 0.15 eV/Å. A learned potential proposes how the ions follow a strain or a field, and directions in which it slides are pinned. That can leave one cell's modulus a fifth too high. The moduli are Voigt's averages, an upper bound. Neighbours are counted within 0.4 Å of the sum of their covalent radii but not across four-membered rings, and their means are over the atoms other than hydrogen. The mean bond length averages each kind of bond's median, and leaves out bonds to hydrogen. The formation energy is from the elements' crystals and molecules, whose runs had their own cutoff and k-meshes, with no correction. The electrons' responses are plain r²SCAN's. The spectrum is of independent electrons on a finer mesh, with the empty bands raised by HSE06's shift. The index is at 633 nm, from ε∞ in a finite field, with that spectrum's dispersion. A defect's absorption can pull a cell's index below √ε∞.", "check_against_measurements": {"summary": "Against measurements on deposited films, at their measured densities, this method's mean error, and its root-mean-square error in a change, were: Young's modulus 15% high and 31% (9 cases, and 4 with no value); index 31% high and 76% (10 cases, and 7 with no value); dielectric constant κ 4% low and 23% (13 cases, and 1 with no value). Over amorphous materials of all sorts, they were 1% high and 2% for 50 bond lengths, and 1% high and 13% for 53 coordination numbers. The index did no better than predicting no change. No formation energy or thermal conductivity was compared.", "properties": {"Young's modulus": {"bar": "missed, with an error in a change of 31%, against a bar of 22% and 143% for predicting no change", "least_change_taken_as_resolved": "37%"}, "dielectric constant κ": {"bar": "missed, with an error in a change of 23%, against a bar of 15% and 40% for predicting no change", "least_change_taken_as_resolved": "27%"}, "mean bond length": {"bar": "missed, with an error in a change of 2.7% among films, against a bar of 2% and 22% for predicting no change", "least_change_taken_as_resolved": "4%"}, "mean coordination number": {"bar": "missed, with an error in a change of 13% (15% among films), against a bar of 10% and 69% for predicting no change", "least_change_taken_as_resolved": "17%"}}, "failed": {"refractive index": "an error in a change of 76%, against a bar of 3.5% and 18% for predicting no change"}}, "caution": "Some of these results are doubtful; see the notes after them.", "density_g_per_cm3": {"mean": 2.079, "standard_error": 0.0, "cells": 6}, "youngs_modulus_gpa": {"mean": 88.622, "standard_error": 2.654, "cells": 6}, "mean_coordination": {"mean": 3.942, "standard_error": 0.013, "cells": 6}, "mean_bond_length_angstrom": {"mean": 2.266, "standard_error": 0.005, "cells": 6}, "formation_energy_ev_per_atom": {"mean": 0.207, "standard_error": 0.006, "cells": 6}, "pressure_gpa": {"mean": -0.438, "standard_error": 0.478, "cells": 6}, "reuss_lower_bound_on_youngs_modulus_gpa": 85.715, "neighbours": {"C": {"C": {"number": 0.738, "median_distance_angstrom": 1.531}, "H": {"number": 1.25, "median_distance_angstrom": 1.096}, "Si": {"number": 1.81, "median_distance_angstrom": 1.908}}, "H": {"C": {"number": 0.625, "median_distance_angstrom": 1.096}, "Si": {"number": 0.381, "median_distance_angstrom": 1.495}}, "Si": {"C": {"number": 0.339, "median_distance_angstrom": 1.908}, "H": {"number": 0.143, "median_distance_angstrom": 1.495}, "Si": {"number": 3.488, "median_distance_angstrom": 2.365}}}, "notes_on_the_results": {"known_limit": "A later test found that the cells of amorphous Si₆₄H₂₄C₁₂ at 2.079 g/cm³ (a packing of 92) have partly unmixed. On average, Si is 92% of the atoms in a cell's richer half and 42% in the other, where a random mix would give about 71% and 57%. The means over the cells may therefore depend on their size, and needn't be a uniform film's. ", "remarks": ["Cell 1 gave no response to a field. Its ε∞ was very uneven or far too large, as a level in the gap can make it, and is left out.", "Cell 2 gave no response to a field. Its gap in r²SCAN is under 0.25 eV, which is too narrow for a finite field.", "Cell 3 gave no response to a field. Its ε∞ was very uneven or far too large, as a level in the gap can make it, and is left out.", "Cell 4 gave no response to a field. Its gap in r²SCAN is under 0.25 eV, which is too narrow for a finite field.", "The cells together hold free molecules, which a real film might lose: 2 CH4.", "HSE06's highest filled and lowest empty levels at Γ, which may be a defect's, lie 0.46, 0.55, 0.54, 0.29 eV apart in the cells. It puts the six levels on each side of the gap 0.34 eV further apart, on average, than r²SCAN does."]}, "run_times": ["melt and quenches on learned NEPs in LAMMPS, and an anneal on PET-MAD-S 1.6, 6 runs (116 to 117 atoms): 2,950 to 6,928 s each on 4 vCPUs (AMD EPYC, Intel Xeon).", "r²SCAN+rVV10 relaxation in VASP, 6 runs (116 to 117 atoms): 490 to 1,920 s each on 16 vCPUs (AMD EPYC, Intel Xeon).", "r²SCAN response to a field in VASP, 2 runs (117 atoms): 2,013 to 3,257 s each on 16 vCPUs (AMD EPYC).", "r²SCAN+rVV10 force constants in VASP, 2 runs (117 atoms): 991 to 1,248 s each on 16 vCPUs (AMD EPYC).", "r²SCAN+rVV10 elastic constants in VASP, 6 runs (116 to 117 atoms): 1,071 to 1,768 s each on 16 vCPUs (AMD EPYC).", "HSE06 levels in VASP, 4 runs (116 to 117 atoms): 95 to 180 s each on 16 vCPUs (AMD EPYC, Intel Xeon).", "r²SCAN optical spectrum in VASP, 4 runs (116 to 117 atoms): 366 to 781 s each on 16 vCPUs (AMD EPYC, Intel Xeon).", "r²SCAN response to a field in VASP, with no result, 2 runs: 57 to 100 s each on 16 vCPUs (AMD EPYC, Intel Xeon)."]}